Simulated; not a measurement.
{"formula": "YZr3F15", "space_group": "P-1", "property": "orbital make-up of the electronic states", "method": {"name": "r²SCAN, with Löwdin's projections of the states", "program": "our DFT code", "known_error": "In our tests on 61 crystals, our DFT code and VASP agreed within 0.05 eV on a centre and 1 point on a share nine times in ten, but another choice of orbitals often changes a share by 10 to 60% of itself, and typically moves a centre by 0.1 eV, or by 0.3 for an early metal's d and 0.7 for a metal's p."}, "notes": ["Our DFT code projects the states on free atoms' orbitals, made orthogonal by Löwdin's method, and our own script averages over energy, so counts and shares are approximate.", "A shell's centre is the mean energy of the middle 80% of its filled states, over all its element's atoms, and its marks are the means around their 10% and 90% points. Its count includes its share of the bonds, so a formally empty shell has one too.", "What a shell has below the lowest energy that is counted, as in the 2s bands of N, O and F, is left out, so its count can be short.", "Energies are from the valence-band top, and states are counted down to −12 eV. A shell may have gaps between its marks, so its centre is a mean and needn't be a level. Weight in a distant band can pull a mark far out, and the centre too.", "The shares of the highest filled and the lowest empty state are means over any states that are degenerate with them. Those within 0.3 eV can differ, since a flatter band nearby can outweigh that state.", "The rest of the states lies in shells that aren't named, such as most elements' outer s, or in no orbital, as between the atoms. Most metals' empty p shells aren't projected on, so their neighbours' counts and shares take in part of that weight.", "The d shell of Y is wide enough to take in part of the neighbours' states, so its weight in the filled states can be too high.", "The remaining notes are on the crystal's structure and ground state.", "The gap of a halide in r²SCAN is typically 25 to 35% too narrow, by our tests."], "values": {"filled_shells": {"Y 4d": {"electrons_per_atom": 0.9, "centre_eV": -2.57, "lower_mark_eV": -3.5, "upper_mark_eV": -1.2}, "Zr 4d": {"electrons_per_atom": 1.4, "centre_eV": -3.04, "lower_mark_eV": -3.9, "upper_mark_eV": -1.6}, "F 2p": {"electrons_per_atom": 5.5, "centre_eV": -1.74, "lower_mark_eV": -3.4, "upper_mark_eV": -0.4}}, "shares_within_0.3_eV_of_the_valence_band_top_percent": {"F 2p": 99, "Zr 4d": 1}, "shares_within_0.3_eV_of_the_conduction_band_bottom_percent": {"Zr 4d": 86, "F 2p": 11, "Y 4d": 1, "the rest": 2}, "shares_of_the_highest_filled_state_percent": {"F 2p": 99}, "shares_of_the_lowest_empty_state_percent": {"Zr 4d": 88, "F 2p": 10, "Y 4d": 1, "the rest": 2}}, "structure": {"cell": {"a": 8.091, "b": 8.089, "c": 16.194, "alpha": 100.18, "beta": 100.1, "gamma": 100.06}, "sites": [["Y", "2i", 0.1769, 0.3241, 0.1257], ["Y", "2i", 0.2514, 0.819, 0.5881], ["Zr", "2i", 0.1751, 0.32, 0.6259], ["Zr", "2i", 0.2484, 0.2467, 0.8747], ["Zr", "2i", 0.2491, 0.2543, 0.3767], ["Zr", "2i", 0.2519, 0.825, 0.0874], ["Zr", "2i", 0.3237, 0.7548, 0.3375], ["Zr", "2i", 0.324, 0.7464, 0.8389], ["F", "2i", 0.0057, 0.7719, 0.6406], ["F", "2i", 0.0063, 0.7744, 0.1392], ["F", "2i", 0.0318, 0.7483, 0.4759], ["F", "2i", 0.046, 0.7539, 0.9853], ["F", "2i", 0.0528, 0.6896, 0.3237], ["F", "2i", 0.0647, 0.6798, 0.8237], ["F", "2i", 0.1503, 0.0609, 0.5933], ["F", "2i", 0.1519, 0.0398, 0.092], ["F", "2i", 0.1808, 0.536, 0.5769], ["F", "2i", 0.1886, 0.5654, 0.0748], ["F", "2i", 0.2216, 0.9946, 0.3601], ["F", "2i", 0.2262, 0.2222, 0.2497], ["F", "2i", 0.2243, 0.2197, 0.7462], ["F", "2i", 0.2224, 0.9901, 0.8638], ["F", "2i", 0.2474, 0.529, 0.7323], ["F", "2i", 0.2571, 0.5494, 0.2367], ["F", "2i", 0.2774, 0.5043, 0.8894], ["F", "2i", 0.2738, 0.5121, 0.3891], ["F", "2i", 0.2758, 0.272, 0.5047], ["F", "2i", 0.2833, 0.2747, 0.0016], ["F", "2i", 0.3118, 0.8525, 0.2211], ["F", "2i", 0.3252, 0.843, 0.7323], ["F", "2i", 0.355, 0.82, 0.4672], ["F", "2i", 0.351, 0.8125, 0.9738], ["F", "2i", 0.4459, 0.3445, 0.6568], ["F", "2i", 0.4622, 0.3518, 0.1613], ["F", "2i", 0.464, 0.0371, 0.1195], ["F", "2i", 0.4737, 0.0416, 0.6341], ["F", "2i", 0.4946, 0.7291, 0.1145], ["F", "2i", 0.496, 0.7112, 0.6082]], "relaxed_in": "r²SCAN", "starting_structure": "a calculated one from the Materials Project"}, "ground_state": {"method": "r²SCAN", "program": "our DFT code", "energy_above_hull_meV_per_atom": 0, "magnetic_order": "none"}, "run_times": {"this_property": ["Our DFT code, r²SCAN single point with density of states (76 atoms, 48 k-points, 196-point k-mesh for the density of states): 5.1 min on 16 vCPUs (AMD EPYC)."]}}